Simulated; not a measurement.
{"series": "A free film of α (corundum, R-3c) Ga2O3 with (10-10) faces, 10 layers of cations thick, at its crystal's own lattice, with both faces ended alike", "what_changes": "the ending", "about": "These values are gathered from the members' own records, and the series may have further members that aren't given here. A pair of members is compared in the methods that have both. The methods disagree on it if two put it in opposite orders, each by more than any stated margin, and it's otherwise too close to tell if one is within that margin. Signs are counted likewise. A percentage is null where the mean size is within the margin. Agreement between methods doesn't show that they're right.", "quantities": [{"quantity": "the mean surface stress, in N/m", "methods_and_checks": [{"for": ["bare"], "about": "Single points, in VASP unless another code is named, on r²SCAN+rVV10 structures that the learned potential PET-MAD searched, at 0 K with static nuclei. One-shot HSE06 is HSE06's energy and levels on r²SCAN+rVV10's orbitals, without self-consistency. It hasn't been checked against measurements. A search with twice the effort, from another seed, found a lower form, by over 0.02 J/m², in 0 of 40 bare films that keep their phase. The largest gain was 0.00 J/m², or 0% of their mean surface energy. The records give the forms so found, but a film with no such start may have missed as much."}, {"for": ["3 × (H2O taken up) on each face", "7 × (H2O taken up) on each face", "3 × (HF taken up) on each face"], "about": "Single points, in VASP unless another code is named, on r²SCAN+rVV10 structures that the learned potential PET-MAD searched, at 0 K with static nuclei. One-shot HSE06 is HSE06's energy and levels on r²SCAN+rVV10's orbitals, without self-consistency. It hasn't been checked against measurements. A search with twice the effort, from another seed, found a lower form, by over 0.02 J/m², in 3 of 34 films with an ending or moved ions that keep their phase. The largest gain was 0.09 J/m², or 8% of their mean surface energy. The records give the forms so found, but a film with no such start may have missed as much."}], "members": [{"member": "bare", "r²SCAN+rVV10": 0.05}, {"member": "3 × (H2O taken up) on each face", "note": "It was cut through a plane of cations, which left at least one face grooved or stepped, with its outer plane only partly filled. Its layers here are equal groups of cations in order of their heights as cut, and one may span two planes. The bare film that its change counts from lies on another cut of the crystal, so that change includes rearranging the film from one cut to the other.", "r²SCAN+rVV10": -2.56}, {"member": "7 × (H2O taken up) on each face", "note": "It was cut through a plane of cations, which left at least one face grooved or stepped, with its outer plane only partly filled. Its layers here are equal groups of cations in order of their heights as cut, and one may span two planes. The bare film that its change counts from lies on another cut of the crystal, so that change includes rearranging the film from one cut to the other. Some of its molecules are on no cation, and its levels depend on how those are turned, so they aren't compared.", "r²SCAN+rVV10": -0.91}, {"member": "3 × (HF taken up) on each face", "r²SCAN+rVV10": 0.72}]}, {"quantity": "the mean surface energy of its two faces, against free H2O at 0 K, in J/m²", "methods_and_checks": ["Single points, in VASP unless another code is named, on r²SCAN+rVV10 structures that the learned potential PET-MAD searched, at 0 K with static nuclei. One-shot HSE06 is HSE06's energy and levels on r²SCAN+rVV10's orbitals, without self-consistency. r²SCAN+rVV10's adsorption energies of water, with no vibrations, against 10 heats measured on oxides' powders: 39% off on average (our mark is 25%), and 10 are too large in size; the changes between them are 59% off (mark 50%), and 26 of 33 go the right way. This missed our marks. r²SCAN+rVV10's adsorption energies of water and ammonia, with no vibrations, against 6 from thermal desorption off single faces of TiO2 and MgO: 24% off on average (our mark is 25%), and 5 are too large in size; the changes between them are 40% off (mark 50%), and 6 of 6 go the right way. This met our marks. r²SCAN+rVV10's surface energies with water, against 7 measured on powders: 62% off on average (our mark is 25%), and 0 are too large in size; the changes between them are 92% off (mark 50%), and 13 of 17 go the right way. This missed our marks. A search with twice the effort, from another seed, found a lower form, by over 0.02 J/m², in 3 of 34 films with an ending or moved ions that keep their phase. The largest gain was 0.09 J/m², or 8% of their mean surface energy. The records give the forms so found, but a film with no such start may have missed as much."], "members": [{"member": "3 × (H2O taken up) on each face", "note": "It was cut through a plane of cations, which left at least one face grooved or stepped, with its outer plane only partly filled. Its layers here are equal groups of cations in order of their heights as cut, and one may span two planes. The bare film that its change counts from lies on another cut of the crystal, so that change includes rearranging the film from one cut to the other.", "r²SCAN+rVV10": 0.672, "r²SCAN": 0.5, "PBEsol": 0.365, "LDA": 0.306}, {"member": "7 × (H2O taken up) on each face", "note": "It was cut through a plane of cations, which left at least one face grooved or stepped, with its outer plane only partly filled. Its layers here are equal groups of cations in order of their heights as cut, and one may span two planes. The bare film that its change counts from lies on another cut of the crystal, so that change includes rearranging the film from one cut to the other. Some of its molecules are on no cation, and its levels depend on how those are turned, so they aren't compared.", "r²SCAN+rVV10": -0.523, "r²SCAN": -0.543, "PBEsol": -0.622, "LDA": -1.049}], "agreement": {"margin": 0.02, "all methods": {"on_each_member's_sign": {"agree": 2, "disagree": 0}, "on_each_pair's_order": {"agree": 1, "disagree": 0}}, "r²SCAN against r²SCAN+rVV10": {"on_each_member's_sign": {"agree": 2, "disagree": 0}, "on_each_pair's_order": {"agree": 1, "disagree": 0}, "mean_difference": -0.096, "mean_absolute_difference_as_percent_of_the_mean_size": 16.1, "mean_absolute_difference_in_changes_between_members_as_percent_of_their_mean_size": 12.7}, "PBEsol against r²SCAN+rVV10": {"on_each_member's_sign": {"agree": 2, "disagree": 0}, "on_each_pair's_order": {"agree": 1, "disagree": 0}, "mean_difference": -0.203, "mean_absolute_difference_as_percent_of_the_mean_size": 34.0, "mean_absolute_difference_in_changes_between_members_as_percent_of_their_mean_size": 17.4}, "LDA against r²SCAN+rVV10": {"on_each_member's_sign": {"agree": 2, "disagree": 0}, "on_each_pair's_order": {"agree": 1, "disagree": 0}, "mean_difference": -0.446, "mean_absolute_difference_as_percent_of_the_mean_size": 74.6, "mean_absolute_difference_in_changes_between_members_as_percent_of_their_mean_size": 13.4}}}, {"quantity": "the film's energy over the compound's usual crystal, against free H2O at 0 K, in meV per cation", "methods_and_checks": ["Single points, in VASP unless another code is named, on r²SCAN+rVV10 structures that the learned potential PET-MAD searched, at 0 K with static nuclei. One-shot HSE06 is HSE06's energy and levels on r²SCAN+rVV10's orbitals, without self-consistency. r²SCAN+rVV10's adsorption energies of water, with no vibrations, against 10 heats measured on oxides' powders: 39% off on average (our mark is 25%), and 10 are too large in size; the changes between them are 59% off (mark 50%), and 26 of 33 go the right way. This missed our marks. r²SCAN+rVV10's adsorption energies of water and ammonia, with no vibrations, against 6 from thermal desorption off single faces of TiO2 and MgO: 24% off on average (our mark is 25%), and 5 are too large in size; the changes between them are 40% off (mark 50%), and 6 of 6 go the right way. This met our marks. r²SCAN+rVV10's surface energies with water, against 7 measured on powders: 62% off on average (our mark is 25%), and 0 are too large in size; the changes between them are 92% off (mark 50%), and 13 of 17 go the right way. This missed our marks. A search with twice the effort, from another seed, found a lower form, by over 0.02 J/m², in 3 of 34 films with an ending or moved ions that keep their phase. The largest gain was 0.09 J/m², or 8% of their mean surface energy. The records give the forms so found, but a film with no such start may have missed as much."], "members": [{"member": "3 × (H2O taken up) on each face", "note": "It was cut through a plane of cations, which left at least one face grooved or stepped, with its outer plane only partly filled. Its layers here are equal groups of cations in order of their heights as cut, and one may span two planes. The bare film that its change counts from lies on another cut of the crystal, so that change includes rearranging the film from one cut to the other.", "r²SCAN+rVV10": 139.2, "r²SCAN": 133.1, "PBEsol": 101.2, "LDA": 57.9}, {"member": "7 × (H2O taken up) on each face", "note": "It was cut through a plane of cations, which left at least one face grooved or stepped, with its outer plane only partly filled. Its layers here are equal groups of cations in order of their heights as cut, and one may span two planes. The bare film that its change counts from lies on another cut of the crystal, so that change includes rearranging the film from one cut to the other. Some of its molecules are on no cation, and its levels depend on how those are turned, so they aren't compared.", "r²SCAN+rVV10": -110.8, "r²SCAN": -85.1, "PBEsol": -105.5, "LDA": -225.8}], "agreement": {"margin": 3.0, "all methods": {"on_each_member's_sign": {"agree": 2, "disagree": 0}, "on_each_pair's_order": {"agree": 1, "disagree": 0}}, "r²SCAN against r²SCAN+rVV10": {"on_each_member's_sign": {"agree": 2, "disagree": 0}, "on_each_pair's_order": {"agree": 1, "disagree": 0}, "mean_difference": 9.8, "mean_absolute_difference_as_percent_of_the_mean_size": 12.7, "mean_absolute_difference_in_changes_between_members_as_percent_of_their_mean_size": 12.7}, "PBEsol against r²SCAN+rVV10": {"on_each_member's_sign": {"agree": 2, "disagree": 0}, "on_each_pair's_order": {"agree": 1, "disagree": 0}, "mean_difference": -16.3, "mean_absolute_difference_as_percent_of_the_mean_size": 17.3, "mean_absolute_difference_in_changes_between_members_as_percent_of_their_mean_size": 17.3}, "LDA against r²SCAN+rVV10": {"on_each_member's_sign": {"agree": 2, "disagree": 0}, "on_each_pair's_order": {"agree": 1, "disagree": 0}, "mean_difference": -98.2, "mean_absolute_difference_as_percent_of_the_mean_size": 78.5, "mean_absolute_difference_in_changes_between_members_as_percent_of_their_mean_size": 13.5}}}, {"quantity": "the energy of the change from the bare film, against free H2O at 0 K, in eV for each (H2O taken up)", "methods_and_checks": ["Single points, in VASP unless another code is named, on r²SCAN+rVV10 structures that the learned potential PET-MAD searched, at 0 K with static nuclei. One-shot HSE06 is HSE06's energy and levels on r²SCAN+rVV10's orbitals, without self-consistency. r²SCAN+rVV10's adsorption energies of water, with no vibrations, against 10 heats measured on oxides' powders: 39% off on average (our mark is 25%), and 10 are too large in size; the changes between them are 59% off (mark 50%), and 26 of 33 go the right way. This missed our marks. r²SCAN+rVV10's adsorption energies of water and ammonia, with no vibrations, against 6 from thermal desorption off single faces of TiO2 and MgO: 24% off on average (our mark is 25%), and 5 are too large in size; the changes between them are 40% off (mark 50%), and 6 of 6 go the right way. This met our marks. r²SCAN+rVV10's surface energies with water, against 7 measured on powders: 62% off on average (our mark is 25%), and 0 are too large in size; the changes between them are 92% off (mark 50%), and 13 of 17 go the right way. This missed our marks. A search with twice the effort, from another seed, found a lower form, by over 0.02 J/m², in 3 of 34 films with an ending or moved ions that keep their phase. The largest gain was 0.09 J/m², or 8% of their mean surface energy. The records give the forms so found, but a film with no such start may have missed as much."], "members": [{"member": "3 × (H2O taken up) on each face", "note": "It was cut through a plane of cations, which left at least one face grooved or stepped, with its outer plane only partly filled. Its layers here are equal groups of cations in order of their heights as cut, and one may span two planes. The bare film that its change counts from lies on another cut of the crystal, so that change includes rearranging the film from one cut to the other.", "r²SCAN+rVV10": -1.896, "r²SCAN": -1.771, "PBEsol": -1.722, "LDA": -2.17}, {"member": "7 × (H2O taken up) on each face", "note": "It was cut through a plane of cations, which left at least one face grooved or stepped, with its outer plane only partly filled. Its layers here are equal groups of cations in order of their heights as cut, and one may span two planes. The bare film that its change counts from lies on another cut of the crystal, so that change includes rearranging the film from one cut to the other. Some of its molecules are on no cation, and its levels depend on how those are turned, so they aren't compared.", "r²SCAN+rVV10": -1.527, "r²SCAN": -1.382, "PBEsol": -1.328, "LDA": -1.74}], "agreement": {"margin": 0.03, "all methods": {"on_each_member's_sign": {"agree": 2, "disagree": 0}, "on_each_pair's_order": {"agree": 1, "disagree": 0}}, "r²SCAN against r²SCAN+rVV10": {"on_each_member's_sign": {"agree": 2, "disagree": 0}, "on_each_pair's_order": {"agree": 1, "disagree": 0}, "mean_difference": 0.135, "mean_absolute_difference_as_percent_of_the_mean_size": 7.9, "mean_absolute_difference_in_changes_between_members_as_percent_of_their_mean_size": 5.4}, "PBEsol against r²SCAN+rVV10": {"on_each_member's_sign": {"agree": 2, "disagree": 0}, "on_each_pair's_order": {"agree": 1, "disagree": 0}, "mean_difference": 0.186, "mean_absolute_difference_as_percent_of_the_mean_size": 10.9, "mean_absolute_difference_in_changes_between_members_as_percent_of_their_mean_size": 6.8}, "LDA against r²SCAN+rVV10": {"on_each_member's_sign": {"agree": 2, "disagree": 0}, "on_each_pair's_order": {"agree": 1, "disagree": 0}, "mean_difference": -0.244, "mean_absolute_difference_as_percent_of_the_mean_size": 14.2, "mean_absolute_difference_in_changes_between_members_as_percent_of_their_mean_size": 16.5}}}]}